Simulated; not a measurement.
{"formula": "Ca2TiVO6", "space_group": "C2/m", "property": "altermagnetism and spin splitting", "method": {"name": "r²SCAN+U (U = 1.4 eV on Ti and 1 eV on V)", "program": "dft", "known_error": "Its classing of a given order agreed with a second analysis for all 137 antiferromagnets in our tests, so it is as sure as the calculated order and structure."}, "notes": ["In the calculated order, spins are opposed in half of the V–V pairs at 5.35 Å and in half at 5.37 Å. The real crystal's pattern can be another.", "The remaining notes are on the crystal's structure and ground state.", "r²SCAN+U can choose the wrong magnetic order, or give one to a crystal that really has none.", "A U can give moments to a compound with one d electron that really has none, as it does the metal SrVO₃, and VO₂, whose ions really pair."], "values": {"is_altermagnet": false, "largest_spin_moment_within_a_sphere_μB": 0.76}, "structure": {"cell": {"a": 9.222, "b": 5.422, "c": 5.431, "beta": 125.8}, "sites": [["Ca", "4i", 0.2499, 0, 0.7628], ["Ti", "2a", 0, 0, 0], ["V", "2d", 0, 0.5, 0.5], ["O", "4i", 0.2576, 0, 0.3388], ["O", "8j", 0.0447, 0.2493, 0.7963]], "relaxed_in": "r²SCAN+U (U = 1.4 eV on Ti and 1 eV on V)", "starting_structure": "a calculated one from the Alexandria database"}, "ground_state": {"method": "r²SCAN+U", "program": "dft", "energy_above_hull_meV_per_atom": 17, "magnetic_order": "antiferromagnetic"}, "notes_on_the_results": {"notes": ["It isn't an altermagnet, since a translation takes one spin's atoms to the other's, which makes the two spins' bands the same at every k-point. None of the orders that were searched is one.", "The remaining notes are on the crystal's structure and ground state.", "Another structure of this formula, one from Alexandria in space group P2_1/c, lies 11 meV per atom below the crystal."]}}